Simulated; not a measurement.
{"step": "Al(CH3CH(CH2)CH3)(Cp)* → Al(CH3CH(CH2)CH3)* + (Cp)*", "abbreviations": {"CH3CH(CH2)CH3": "isobutyl, C4H9", "Cp": "cyclopentadienyl, C5H5"}, "face": "γ-TiAl(110)", "about": "Part of a network of reactions for the thermal atomic layer deposition of TiAl on itself. The slab was cut from the crystal at rev-vdW-DF2's lattice (a = 2.808, c = 4.064 Å), and is 8.4 Å thick, with its lowest 57% of atoms held and Al outermost. Its indices are those of the usual four-atom cell, whose a is √2 times that one. In rev-vdW-DF2 it had the lowest surface energy, by only 1 to 3%, of 8 endings of 5 low-index faces that aren't polar, each in its smallest cell, at chemical potentials midway between those of the film's equilibria with its two neighbouring solids. In rev-vdW-DF2's tests of this slab with Cl, CO and an adatom, a finer k-mesh than the energies' moved an energy of adsorption by up to 0.02 eV (1.3%), a wider cell (where the site was the same) by 0.02 eV (1.4%), and more held layers by 0.09 eV (6.0%), where the percentages are of those energies' mean size. The film is taken to be this form of the crystal, though it may grow in another, or be amorphous. The clean slab has no moment in rev-vdW-DF2, but r²SCAN+rVV10 has a magnetic state that is 5 meV an atom lower, which isn't used.", "method": "Plane-wave PAW DFT in our DFT code. rev-vdW-DF2 made the structures and vibrations, from starts that learned potentials proposed, and r²SCAN+rVV10, optB88-vdW and RPBE are single points on those structures. optB88-vdW is close kin to rev-vdW-DF2, so their agreement shows little, and RPBE has no dispersion, so it binds large fragments too weakly. A star marks what is adsorbed. Each fragment is alone in its cell on a clean face, where a film that grows is crowded and rough. Energies are electronic, with no zero-point energy unless they say so. The slab is Al64Ti48, with its lowest 64 atoms held, in a cell of 1.83 nm² by 27.5 Å, with a dipole correction. Its k-mesh is 2×2 shifted for structures and 2×2 shifted for energies, which are extrapolated from a Gaussian smearing of 0.2 eV. Each energy had a search for lower electronic states. rev-vdW-DF2's also tested for a magnet, and the other methods have spin only where it found one. Wavenumbers are with the slab held still, so by the reduced mass the stretch of a bond to one of its atoms is too low, by up to about half where that atom is much the lighter. Reactants and products are each at their lowest found, and apart, from runs that aren't among those timed here. Atoms count as bonded within 1.22 times the sum of their covalent radii plus 0.1 Å, and hollows of different stacking aren't told apart.", "search": "The learned potential PET-MAD began 32 scans, and refined the lowest, which it also tried at 24 other places. Another learned potential climbed from 32 copies of the lowest tops. DFT tried 3 of the lowest paths, and a lower one may exist. Moves between sites and conformers are taken to be faster than the step. One calculator jumped between all these structures, which is the likely cause of any warning on its trajectory's energy.", "known_errors": ["Against 15 barriers of small molecules on Ru, Rh, Ir and NiAl, derived from measurements (three are those of functionals that match molecular beams, one of them RPBE), the mean absolute error was 0.41 eV (46% of the mean size) in rev-vdW-DF2, 0.50 (55%) in r²SCAN+rVV10, 0.35 (39%) in optB88-vdW and 0.16 (18%) in RPBE. On average rev-vdW-DF2 put the 7 from the gas 0.56 eV (77%) too low, the 5 splittings on the surface 0.29 eV (31%) too low and the 3 recombinations 0.28 eV (22%) too high. In rev-vdW-DF2, 29 differences between them of over 0.2 eV (0.87 on average) were 58% off, and 86% had the right sign. So rev-vdW-DF2 missed our pass mark (0.2 eV and 25%, with differences under 50% off and 85% right in sign). RPBE met it. Trends between faces are barely tested. No measured case had a halogen, a precursor or a large ligand, or was on Mo or a silicide.", "In all 26 whole reactions that were checked against tabulated enthalpies (of metal halides, carbonyls and RuO₄), all four methods put the way from the gaseous precursor to the film too far uphill, by a mean 1.6 to 1.9 eV a molecule (47% to 57% of the mean size). Their spread doesn't show this error, and how it's shared among the steps is unknown.", "A random 162 steps were searched again on PET-MAD alone, about three times as hard and from another seed. In rev-vdW-DF2 its top was over 0.1 eV lower (about 14% of a typical barrier) in 24, and that much higher in 11. Only 10 of the lower ones were converged saddles that lead to the products, and those were at most 0.5 eV lower.", "As a test of the program alone, VASP made r²SCAN+rVV10 single points on the same structures for 1099 steps of smaller fragments without spin. Its barriers differed from our DFT code's by a mean 0.004 eV (0.6% of their mean size), and by at most 0.03."], "outcome": "On the lowest proposed path DFT found no saddle, and its start relaxed straight to the products. The top is no stationary point: DFT relaxed it with its reacting coordinates held where PET-MAD's path was highest, and with springs on any other bond within the adsorbate that was about to part.", "top_above_the_reactants_eV": {"r²SCAN+rVV10": 0.1, "optB88-vdW": 0.1, "RPBE": 0.1}, "reaction_energy_eV": {"rev-vdW-DF2": -0.24, "r²SCAN+rVV10": -0.26, "optB88-vdW": -0.25, "RPBE": -0.46, "range": "0.22 eV, 73% of their mean size (0.02 eV without RPBE)", "signs": "agree"}, "rates": {"about": "By transition-state theory, at kT/h over the highest in free energy of the top and the two sides, with no tunnelling, diffusion or count of equivalent paths. Where two fragments meet, a constant is per site, and is to be multiplied by both coverages. The adsorbate's atoms vibrate harmonically on a rigid slab, with imaginary modes and those under 50 cm⁻¹ raised to that, which understates the entropy of what is loosely bound.", "°C": [200, 300, 400], "forward": {"rev-vdW-DF2_zero_point_change_to_the_top_eV": -0.01, "rev-vdW-DF2_prefactor_over_the_top_at_300_°C_per_s": "1.9e+12", "log10_rate_constant_per_s": {"rev-vdW-DF2": [11.3, 11.4, 11.6], "r²SCAN+rVV10": [11.4, 11.5, 11.7], "optB88-vdW": [11.3, 11.5, 11.6], "RPBE": [11.3, 11.5, 11.6], "range": [0.1, 0.1, 0.1], "range_without_RPBE": [0.1, 0.1, 0.1]}}, "backward": {"rev-vdW-DF2_zero_point_change_to_the_top_eV": -0.01, "rev-vdW-DF2_prefactor_over_the_top_at_300_°C_per_s": "4.7e+11", "log10_rate_constant_per_s": {"rev-vdW-DF2": [8.1, 8.7, 9.1], "r²SCAN+rVV10": [8.0, 8.6, 9.1], "optB88-vdW": [8.0, 8.6, 9.1], "RPBE": [5.7, 6.8, 7.5], "range": [2.4, 1.9, 1.6], "range_without_RPBE": [0.1, 0.1, 0.0]}}}, "in_rev-vdW-DF2": {"apart": {"Al(CH3CH(CH2)CH3)(Cp)*": "Al to 3 Al and 1 Ti; C to 1 Al", "Al(CH3CH(CH2)CH3)*": "Al to 4 Al and 1 Ti", "(Cp)*": "C to 1 Al (×2)"}, "along_the_path": {"top": {"eV_against_the_top_on_the_structures_mesh": 0.0, "parting_Al1–C15_Å": 2.28, "bonded": "Al to 4 Al and 1 Ti; C to 1 Al"}, "after": {"eV_against_the_top_on_the_structures_mesh": -0.27, "parting_Al1–C15_Å": 3.49, "bonded": "Al to 4 Al and 2 Ti; C to 1 Al (×2)"}}, "at_the_top": {"bonds_to_the_slab_Å": {"Al1–Ti(s)": [2.68], "Al1–Al(s)": [2.84, 2.89, 2.94, 3.01], "C17–Al(s)": [2.41]}, "own_bonds_Å": {"Al1–C2": 2.02, "C2–C5": 1.54, "C5–C7": 1.53, "C5–C11": 1.53, "Al1–C15": 2.28, "C15–C17": 1.44, "C17–C19": 1.42, "C19–C21": 1.41, "C15–C23": 1.43, "C21–C23": 1.4}, "bader_charge_e": -0.56, "bader_charges_e": {"Al1": 0.98, "C2": -0.65, "C5": 0.07, "C7": 0.02, "C11": 0.01, "C15": -0.38, "C17": -0.28, "C19": -0.18, "C21": -0.04, "C23": -0.1}, "work_function_eV": {"clean": 4.27, "with_it": 4.1}, "d_band_centre_of_the_bonded_atoms_when_clean_eV": 1.13, "largest_move_of_a_slab_atom_Å": 0.2, "wavenumbers_cm-1": "21 36 54 55 73 88 98 122 154 160 185 197 202 242 268 277 344 378 411 572 580 599 640 712 733 751 786 795 821 841 869 891 923 937 981 989 997 1038 1043 1058 1103 1142 1151 1179 1229 1303 1309 1329 1341 1342 1360 1388 1409 1415 1427 1436 1446 1449 2843 2865 2906 2913 2922 2961 2986 2987 2991 3081 3088 3116 3118 3135", "structure_Å": "Al1 0.00 0.00 1.42; C2 0.38 -1.33 2.90; H3 -0.23 -2.23 2.69; H4 -0.01 -0.95 3.87; C5 1.85 -1.74 3.06; H6 2.26 -1.97 2.05; C7 1.99 -3.02 3.90; H8 1.42 -3.85 3.45; H9 1.61 -2.86 4.92; H10 3.05 -3.33 3.98; C11 2.71 -0.62 3.64; H12 2.34 -0.32 4.64; H13 3.76 -0.93 3.75; H14 2.71 0.28 3.00; C15 -0.09 1.78 2.85; H16 0.77 1.25 3.28; C17 0.01 3.15 2.43; H18 0.93 3.73 2.41; C19 -1.31 3.69 2.50; H20 -1.54 4.75 2.38; C21 -2.20 2.67 2.90; H22 -3.28 2.77 3.00; C23 -1.46 1.51 3.15; H24 -1.86 0.56 3.51; Ti(s) 0.08 -0.06 -1.26; Al(s) 0.22 2.51 0.11; Al(s) -0.06 -2.63 -0.05; Al(s) 2.44 0.81 -0.01; Al(s) -2.31 -0.99 -0.01"}}, "notes": ["Whatever has over nine atoms other than H is in a wider cell than the rest. Each energy is taken against its own cell's clean slab.", "Another path has a saddle in rev-vdW-DF2, at +0.25 eV from this top."], "run_times": ["a search for a fragment's poses with the learned potential PET-MAD (136 atoms): 1,709 s on 16 vCPUs (AMD EPYC).", "a search for a step's saddles with the learned potential PET-MAD (136 atoms): 5,668 s on 16 vCPUs (Intel Xeon).", "rev-vdW-DF2 search for a saddle and its ends in our DFT code, with the learned potential PET-MAD choosing the steps, 2 runs (136 atoms): 1,582 to 1,718 s each on 16 vCPUs (AMD EPYC, Intel Xeon).", "rev-vdW-DF2 relaxation of a slab in our DFT code (112 atoms): 58 s on 16 vCPUs (AMD EPYC).", "rev-vdW-DF2 single point on a slab in our DFT code, with a search for lower electronic states, 3 runs (112 to 136 atoms): 32 to 578 s each on 16 vCPUs (AMD EPYC).", "r²SCAN+rVV10 single point on a slab in our DFT code, with a search for lower electronic states, 2 runs (112 to 136 atoms): 96 to 182 s each on 16 vCPUs (AMD EPYC).", "optB88-vdW single point on a slab in our DFT code, with a search for lower electronic states, 2 runs (112 to 136 atoms): 53 to 63 s each on 16 vCPUs (AMD EPYC).", "RPBE single point on a slab in our DFT code, with a search for lower electronic states, 2 runs (112 to 136 atoms): 35 to 40 s each on 16 vCPUs (AMD EPYC).", "searches for saddles and their ends with a learned potential, and not DFT (136 atoms): 31 s on one shared H100.", "rev-vdW-DF2 force constants of an adsorbate by finite differences in our DFT code, 4 runs (136 atoms): 2,246 to 3,884 s each on 16 vCPUs (Intel Xeon)."]}